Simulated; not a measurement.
{"formula": "CoCO3", "space_group": "R-3c", "property": "the elastic constants, and the bulk, shear and Young's moduli", "method": {"name": "small strains, starting from the crystal as relaxed in r²SCAN", "program": "VASP 6.6.1", "run_in": "r²SCAN", "as_run": ["VASP strained the relaxed crystal, in r²SCAN."], "by_quantity": ["bulk modulus: r²SCAN, Hill's mean"], "in_general": "The cell is strained slightly along each independent direction, its atoms are relaxed, and the elastic constants are read from the stresses, in the ground state's own method and magnetic order. The moduli are Hill's means for a dense polycrystal at 0 K. They say how a perfect crystal gives at first, and nothing of when it yields or breaks. Our DFT code, VASP or ABINIT gives the forces and stresses, and our own scripts fit the constants to them. Outside our DFT code they also relax the atoms, and they correct VASP's stress for its cutoff."}, "notes": ["VASP strained the relaxed crystal, in r²SCAN."], "structure": {"cell": {"a": 4.651, "c": 14.812}, "sites": [["Co", "6b", 0, 0, 0], ["C", "6a", 0, 0, 0.25], ["O", "18e", 0.2765, 0, 0.25]], "relaxed_in": "r²SCAN", "starting_structure": "a measured one from the Crystallography Open Database"}, "values": {"bulk_modulus_in_GPa": 136, "shear_modulus_in_GPa": 61, "Young's_modulus_in_GPa": 159}, "notes_on_the_results": {"notes": ["Elastic constants in GPa (atoms relaxed under strains of about 1%, x along a and y in the plane of a and b): C₁₁ = 267, C₁₂ = 119, C₁₃ = 86.1, C₃₃ = 162, C₄₄ = 54.8, C₁₄ = 16.7.", "A polycrystal, by Hill's mean: bulk modulus 136 GPa, shear modulus 60.8 GPa, Young's modulus 159 GPa, Poisson's ratio 0.31."]}, "run_times": {"this_calculation": ["The learned potential PET-OMat, finite-difference Hessian to precondition DFT's relaxation, 5 runs (10 atoms): 12 to 15 s each on 4 vCPUs (AMD EPYC), summing to 68 s.", "VASP, r²SCAN relaxation in a fixed cell for the elastic constants, 5 runs (10 atoms, 200 k-points, spin-polarised): from 3.5 min (2 steps) to 13 min (4 steps) on 16 vCPUs (AMD EPYC), summing to 50 min.", "Together these used 13 vCPU-hours."]}}